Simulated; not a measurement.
{"formula": "RbZn4As3", "space_group": "P4/mmm", "property": "spin–orbit splittings at the band edges", "method": {"name": "r²SCAN with spin–orbit coupling", "program": "dft", "known_error": "In our tests on 11 semiconductors with no atom heavier than tellurium, r²SCAN's split-off energies were typically 5% under the measured ones (in Carrier and Wei, arXiv:cond-mat/0403409), while its gaps are usually too narrow, and its spin splittings have had only one test against measurement (Sakano et al., arXiv:1205.3005)."}, "notes": ["The bands, and so the gap, were made self-consistent with spin–orbit coupling, with no atom moved.", "The crystal has an inversion, which with time reversal keeps every level twofold, so no band's spins are split."], "caution": "Some of these results are doubtful; see the notes after them.", "values": {"r²SCAN_gap_without_the_coupling_eV": 0.3, "r²SCAN_gap_with_the_coupling_eV": 0.21, "valence_top_at": "Γ", "conduction_bottom_at": "Γ", "valence_split_off_energy_eV": 0.27, "valence_spin_splitting_meV": 0, "valence_spin_splitting_coefficient_α_eV_Å": 0, "conduction_spin_splitting_meV": 0, "conduction_spin_splitting_coefficient_α_eV_Å": 0}, "measured": ["Measured: band gap 0.58 eV (polycrystal, Arrhenius fit of intrinsic resistivity above 595 K)."], "structure": {"cell": {"a": 4.147, "c": 10.429}, "sites": [["Rb", "1a", 0, 0, 0], ["Zn", "4i", 0, 0.5, 0.3426], ["As", "1b", 0, 0, 0.5], ["As", "2h", 0.5, 0.5, 0.2109]], "relaxed_in": "r²SCAN", "starting_structure": "a measured one from the Crystallography Open Database"}, "ground_state": {"method": "r²SCAN", "program": "dft", "energy_above_hull_meV_per_atom": 0, "magnetic_order": "none"}, "notes_on_the_results": {"notes": ["In so narrow a gap the coupling may have inverted the bands, which this calculation doesn't check.", "Without the coupling, the valence edge at Γ has three levels within 158 meV. With it, the second pair of levels there lies 83 meV lower than the first, and the third 350 meV lower. That fits one threefold level which the crystal field has split, with a split-off energy of 274 meV, though the levels' orbitals weren't examined.", "Without the coupling, the conduction edge isn't a threefold level that lies clear of the other bands, so it gets no split-off energy.", "The remaining notes are on the crystal's structure and ground state.", "Learned potentials relaxed some other structures of this formula and put them higher, and DFT didn't calculate them, so one may still be lower.", "In r²SCAN, a gap as narrow as this crystal's is often half the real one, or less."]}, "run_times": {"this_property": ["r²SCAN+SOC single point with band energies (8 atoms, 100 k-points, with a search for the band edges over many further k-points): 9 s on 16 vCPUs (AMD EPYC)."]}}